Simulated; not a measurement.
{"formula": "C8H8Br2", "space_group": "P2_1/c", "property": "relaxed structure and formation energy", "method": {"name": "r²SCAN+rVV10", "program": "dft", "known_error": "On molecular and organic crystals with hydrogen in our tests, none with a Hubbard U, it put 14 formation energies 0.1 eV per atom below their measured enthalpies, and made volumes 5% too small, on average. Its competing phases and elements may have used any of our builds. Put on one zero, their energies agreed within 0.13 meV per atom in nine of ten, but about one magnetic run in fifty ended in another state."}, "notes": ["A learned potential took the relaxation's first steps, and DFT finished it. No distortion of lower symmetry was looked for, except any that an order of spins or orbitals brings, so the crystal may be unstable against one.", "The hull is built from a list of measured and predicted phases of these elements, in the same method. Most of those were relaxed by a learned potential and then loosely by DFT, which in a few left the potential's cell as it was.", "The formation energy leaves out zero-point energy, which matters with so much hydrogen.", "The cohesive energy is relative to free atoms, and not to free molecules.", "An organic compound can lie far above the hull and still keep, since its bonds change only over high barriers.", "The groups are judged by their atoms' distances, and leave out bonds to metals.", "A label such as C1 counts that element's sites, in the structure's order.", "The formation energy is relative to graphite, H₂ molecules and solid Br₂.", "Our list of phases has no other structure of this formula, so none was compared.", "In a crystal of molecules, the gap in r²SCAN+rVV10 was typically 35 to 45% narrower than by G₀W₀ in our tests."], "values": {"formation_energy_eV_per_atom": -0.055, "energy_above_hull_meV_per_atom": 111, "cohesive_energy_eV_per_atom": 4.68, "band_gap_eV": 3.82, "gap_is_direct": false, "least_direct_gap_eV": 3.85, "density_g_per_cm3": 2.19, "volume_Å3_per_atom": 11.14, "magnetic_order": "none", "covalent_groups_of_non_metals_per_formula_unit": {"C8H8Br2": 1}, "dimensions_of_bonding": 0, "is_polar": false, "nearest_neighbours_Å": {"C–H": 1.08, "C–C": 1.39, "C–Br": 1.9}, "neighbours": {"C1": "2 C at 1.39 and 1.40 Å (123° apart) and 1 Br at 1.90 Å", "C2": "1 H at 1.08 Å and 2 C at 1.39 and 1.40 Å (C–C–C 121°)", "C3": "3 C (2 at 1.40 and 1 at 1.49 Å)", "C4": "3 H at 1.09 Å and 1 C at 1.49 Å", "H1, H2, H3 and H4": "1 C at 1.08 to 1.09 Å", "Br": "1 C at 1.90 Å"}, "lowest_mixture_of_other_formulas": [{"formula": "CH4", "space_group": "I-43m", "share_of_atoms": 0.417, "formation_energy_eV_per_atom": -0.258, "structure_is_from": "the Materials Project"}, {"formula": "C", "share_of_atoms": 0.361}, {"formula": "HBr", "space_group": "Cmc2_1", "share_of_atoms": 0.222, "formation_energy_eV_per_atom": -0.264, "structure_is_from": "the Materials Project"}], "energy_above_that_mixture_meV_per_atom": 111}, "measured": ["Measured at 133 K: a = 6.260 Å, b = 10.482 Å, c = 8.314 Å and β = 130.06° (Acta Crystallographica C, 2011; COD 2018032). The relaxed volume is 4.0% smaller. In the measured cell, the relaxed fractional coordinates put every atom but H within 0.07 Å of its measured place, and every H within 0.18 Å. A measured place of H is often rough, above all where it was found with X-rays, which hardly see H and put it too near the atom that it is bonded to.", "Measured: volume 11.60 Å³/atom (133 K, diffraction).", "Measured: volume 12.01 Å³/atom (297 K, diffraction)."], "structure": {"cell": {"a": 6.159, "b": 10.403, "c": 8.18, "beta": 130.09}, "sites": [["C", "4e", 0.0689, 0.0953, 0.1409], ["C", "4e", 0.2132, 0.5616, 0.518], ["C", "4e", 0.2907, 0.0355, 0.1647], ["C", "4e", 0.4049, 0.5724, 0.1666], ["H", "4e", 0.2671, 0.5085, 0.1693], ["H", "4e", 0.3778, 0.6117, 0.5307], ["H", "4e", 0.3414, 0.5692, 0.0074], ["H", "4e", 0.3678, 0.671, 0.1901], ["Br", "4e", 0.1494, 0.2303, 0.33]], "relaxed_in": "r²SCAN+rVV10", "before_relaxation": {"source": "a measured one from the Crystallography Open Database", "space_group": "P2_1/c", "cell": {"a": 6.26, "b": 10.482, "c": 8.314, "beta": 130.06}, "sites": [["C", "4e", 0.0669, 0.0958, 0.137], ["C", "4e", 0.2105, 0.5622, 0.5196], ["C", "4e", 0.2854, 0.0357, 0.1617], ["C", "4e", 0.4088, 0.574, 0.1679], ["H", "4e", 0.2893, 0.5156, 0.1712], ["H", "4e", 0.3517, 0.6064, 0.5304], ["H", "4e", 0.3599, 0.5694, 0.0299], ["H", "4e", 0.3813, 0.6613, 0.1935], ["Br", "4e", 0.1446, 0.2309, 0.3206]]}}, "notes_on_the_results": {"notes": ["The strongest bonds, judged by their lengths, form separate C₈H₈Br₂ groups, and the shortest contact between those is H–H at 2.49 Å. Between atoms other than H it is C–Br at 3.33 Å.", "No moments survive from a start with parallel spins.", "The band gap is indirect, from Γ to the zone-boundary point k = (0.5, 0, 0). The least direct gap lies at the zone-boundary point k = (0.5, 0, 0). Here k is in the reciprocal axes of the conventional cell."]}, "run_times": {"relaxation_and_ground_state": ["The learned potential PET-MAD, first guess at the structure, which DFT may not use (36 atoms): 19 s on 4 vCPUs (AMD EPYC).", "r²SCAN+rVV10 single point (36 atoms, 36 k-points, spin-polarised): 10 s on 16 vCPUs (AMD EPYC).", "r²SCAN+rVV10 relaxation, 2 runs (36 atoms): 11 s (96 k-points, 2 steps) and 16 s (36 k-points, 11 steps) on 16 vCPUs (AMD EPYC).", "r²SCAN+rVV10 single point with band energies, 2 runs (36 atoms, 36 k-points): 9 s (bands at 10 k-points) and 11 s (bands at 86 k-points) on 16 vCPUs (AMD EPYC).", "Together these used 16 vCPU-minutes."]}}